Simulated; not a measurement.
{"formula": "Rb3ScSb2Te6", "space_group": "C2/m", "property": "electric field gradients and quadrupole couplings", "method": {"name": "r²SCAN+rVV10", "program": "dft", "known_error": "In our tests on 74 crystals, 83 quadrupole couplings of various elements lay typically 10% from the measured ones, and within 25% four times in five, though small ones can be far off."}, "notes": ["The gradients are for atoms at rest. Vzz is the tensor's principal value of largest size. A coupling is the size of eQVzz/h, for the isotope's tabulated quadrupole moment Q (Stone, IAEA, INDC(NDS)-0833, 2021). A site's number counts its element's sites in the structure's order.", "Spin–orbit coupling is left out, which can move the gradients at and beside Sb and Te. In our tests it moved some heavy elements' by next to nothing, and Bi's in Bi₂Se₃ by over half.", "The remaining notes are on the crystal's structure and ground state.", "The gap in r²SCAN+rVV10 is typically 20 to 30% too narrow, by our tests.", "With spin–orbit coupling a gap in r²SCAN+rVV10 is usually too narrow, so it needn't be nearer the real one than the gap without."], "values": {"sites": {"Rb1": {"Vzz_1e21_V_per_m2": -3.91, "asymmetry": 0.11, "isotope": "87Rb", "quadrupole_coupling_size_MHz": 12.6, "highest_NQR_line_MHz": 6.32}, "Rb2": {"Vzz_1e21_V_per_m2": -3.92, "asymmetry": 0.04, "isotope": "87Rb", "quadrupole_coupling_size_MHz": 12.7, "highest_NQR_line_MHz": 6.33}, "Sc": {"Vzz_1e21_V_per_m2": 0.61, "asymmetry": 0.22, "isotope": "45Sc", "quadrupole_coupling_size_MHz": 3.23, "highest_NQR_line_MHz": 0.689}, "Sb": {"Vzz_1e21_V_per_m2": -0.75, "asymmetry": 0.09, "Vzz_axis": "at 56° to its shortest bond (to Te)", "isotope": "121Sb", "quadrupole_coupling_size_MHz": 9.91, "highest_NQR_line_MHz": 2.97}, "Te1": {"Vzz_1e21_V_per_m2": -20.4, "asymmetry": 0.05}, "Te2": {"Vzz_1e21_V_per_m2": -20.3, "asymmetry": 0.11}}}, "structure": {"cell": {"a": 7.684, "b": 13.303, "c": 8.79, "beta": 106.93}, "sites": [["Rb", "2a", 0, 0, 0], ["Rb", "4g", 0, 0.3287, 0], ["Sc", "2d", 0, 0.5, 0.5], ["Sb", "4h", 0, 0.1661, 0.5], ["Te", "4i", 0.2436, 0, 0.6969], ["Te", "8j", 0.2259, 0.3389, 0.695]], "relaxed_in": "r²SCAN+rVV10", "starting_structure": "a calculated one from the Alexandria database"}, "ground_state": {"method": "r²SCAN+rVV10", "program": "dft", "energy_above_hull_meV_per_atom": 0, "magnetic_order": "none"}, "notes_on_the_results": {"notes": ["By Löwdin's projections, Sb's p orbital along the axis of Vzz holds 0.88 electrons, and the two across it 0.86 each on average. These counts move charge from anions to cations, so they compare only between sites with like neighbours, and to about 0.03 electron. In our tests an imbalance of under 0.2 electron followed the gradient poorly."]}, "run_times": {"this_property": ["r²SCAN+rVV10 single point with electric field gradients (12 atoms, 100 k-points): 26 s on 16 vCPUs (Intel Xeon).", "r²SCAN+rVV10 single point (12 atoms, 100 k-points): 32 s on 16 vCPUs (Intel Xeon).", "Together these used 15 vCPU-minutes."]}}